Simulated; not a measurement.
{"molecule": "RuH2(CO)4", "what": "How tetracarbonyldihydridoruthenium ionises, takes up an electron and breaks into ions, in the gas", "formula": "C4H2O4Ru", "ligands": {"CO": "carbonyl"}, "about": "Each species is calculated as one molecule in vacuum, in its lowest form found. Molecules are chosen to fill series, and some have never been made.", "series": ["The ions of Ru(CO)4X2, in the gas", "The ions of RuHₙ(CO)4, in the gas", "The ions of RuH2(CO)ₙ, in the gas", "Ions by the loss of X from Ru(CO)4X2, in the gas", "Ions by the loss of H from RuH2(CO)ₙ, in the gas", "Ions by the loss of CO from Ru(CO)4X2, in the gas", "Ions by the loss of CO from RuHₙ(CO)4, in the gas", "Ions by the loss of CO from RuH2(CO)ₙ, in the gas"], "method": {"program": "PySCF 2.15.1, with density fitting. Our own code converges most of its orbitals, by direct minimisation, moves the atoms, and does some of its sums in a faster order.", "structures": "Relaxed in ωB97X-D3(BJ) and def2-TZVP (def2-SVP on C and H past 12 atoms), with core potentials beyond Kr, and with diffuse s and p functions for an anion. Differences of its forces gave the harmonic vibrations. Hirshfeld's charges and spins rest on spherical, spin-restricted Hartree–Fock atoms in their ground configurations, with fractional fillings.", "search": "A neutral's shapes, conformers and spins were searched with the learned potential OrbMol-v2, and then with DFT. Each ion was relaxed in its likely spins, first in def2-SVP, from the neutral's structure, from forms that the potential proposed and, with up to 8 atoms, from stretched and bent ones. It's the lowest form that any start reached, even if its bonds changed. Other isomers weren't searched for, and may lie lower.", "energies": "Differences of single points on those structures, with all electrons and scalar relativity (X2C), in x2c-TZVPPall with diffuse s, p and d functions (on H, x2c-TZVPall with a diffuse s). Each electronic state is the lowest found in ωB97X-D3(BJ), and the other methods start from it. Open shells are unrestricted, and so is a singlet where that was found to lower it. The main method is ωB97M-V, whose VV10 term is added after convergence, and B2GP-PLYP is a double hybrid. Each species has the spin that is lowest in ωB97M-V, unless all three other functionals put another lower. PBE0, and r²SCAN more so, tend to spread a hole or an extra electron too widely, which makes such ions too stable. An anion counts only if it holds its electron, in ωB97M-V and at its own structure, since the energy of one that doesn't depends on the basis.", "shared_terms": "Every method's value includes the same spin–orbit shift, from two-component X2C with Boettger's screening, in a split-valence basis, with 30% exact and 70% non-collinear Slater exchange, whose spin part is scaled where a transition metal's spin would otherwise change. In tests that scaling itself lowered a state by up to 0.14 eV (2% of an ionisation energy), and which states had it isn't recorded. The shift can also miss much of a degenerate level's lowering, which matters most in small radicals of heavy metals. Adiabatic values and thresholds are for 0 K, with the same unscaled zero-point energies. Vertical ones have none. An affinity is positive where the anion lies below the neutral.", "neutrals_whose_search_was_refined_in_PBE0-D3(BJ)_in_dft": ["RuH2(CO)4", "RuH(CO)4", "RuH2(CO)3", "CO"]}, "checks_against_measurements": ["On 24 measured vertical ionisation energies of transition metals' compounds (d⁰ and d¹⁰ halides and oxides, metallocenes and two carbonyls), ωB97M-V is off by a mean of 0.22 eV (2.3%), which passes the limit of 5% that was set beforehand, as do its trends. It had no case like this one, so this counts as unchecked.", "On 23 measured adiabatic ionisation energies of transition metals' compounds (small oxides, carbonyls, Cp compounds and three monofluorides), ωB97M-V is off by a mean of 0.22 eV (2.9%), which passes the limit of 5% that was set beforehand, as do its trends. It had no case like this one, so this counts as unchecked.", "On 36 measured adiabatic electron affinities of transition metals' compounds (mostly oxides and carbonyls, with only two halides), ωB97M-V is off by a mean of 0.20 eV (9.8%), which passes the limit of 12% that was set beforehand, as do its trends. It had no case like this one, so this counts as unchecked.", "On 14 measured vertical detachment energies (two thirds of them of metal halides' closed-shell anions), ωB97M-V is off by a mean of 0.13 eV (2.7%), but that is too few to judge. It gave no value for 1 more. Its mean signed error is -2.0%, and its largest is 0.22 eV. Its differences between related molecules are 17% off, and 5 of the 5 that are clearly not zero have the right sign. The other methods' mean errors are PBE0-D3(BJ) 11.1% on 14, r²SCAN-D4 15.0% on 14, B2GP-PLYP-D3(BJ) 5.4% on 14, CCSD(T) 1.2% on 14.", "On 16 measured thresholds of dissociative ionisation (of halomethanes, three hydrides and three carbonyls), ωB97M-V is off by a mean of 0.25 eV (2.1%), which passes the limit of 3% that was set beforehand, as do its trends. It had no case like this one, so this counts as unchecked.", "Vertical affinities and the other thresholds have no check of their own."], "check_of_the_search": "120 of these molecules, of up to 25 atoms, were drawn at random and calculated again from other starts, with twice the search. Of 63 main-group ones, 59 kept their ionisation energies and adiabatic affinity within 0.05 eV (about 0.5% of an ionisation energy), and in 1 a value changed by over 0.2 eV or only one search found the ion. Of 57 with a transition metal, 54 kept their ionisation energies and adiabatic affinity within 0.05 eV (about 0.5% of an ionisation energy), and in none a value changed by over 0.2 eV or only one search found the ion.", "check_in_a_second_code": "Psi4 1.11 repeated ωB97M-V's single points for 56 small molecules drawn at random, from its own first guess and with no search for the electronic state. Of 99 adiabatic ionisation energies and affinities, 88 agree within 0.02 eV (about 0.2% of an ionisation energy, or 1% of an affinity), and 9 differ by over 0.1 eV. In 8 of those Psi4's total energies are the higher, as they would be if it stopped in a higher state. The median difference is 0.3 meV. ", "doubts": ["Some of these results are doubtful; see the notes after them."], "ionisation": {"vertical_ionisation_energy": {"eV": {"ωB97M-V": 9.68, "PBE0-D3(BJ)": 9.82, "r²SCAN-D4": 9.91, "B2GP-PLYP-D3(BJ)": 9.97}, "agreement": "They agree on its sign, and span 0.29 eV (3% of ωB97M-V's).", "of_which_eV": {"spin–orbit": -0.02}}, "adiabatic_ionisation_energy": {"the_ion_is": "rearranged", "eV": {"ωB97M-V": 8.0, "PBE0-D3(BJ)": 8.11, "r²SCAN-D4": 8.31, "B2GP-PLYP-D3(BJ)": 8.24}, "agreement": "They agree on its sign, and span 0.31 eV (4% of ωB97M-V's).", "of_which_eV": {"zero-point": -0.03, "spin–orbit": 0.0}}, "the_ion's_relaxation_from_the_neutral's_structure_in_ωB97M-V_eV": -1.66, "the_orbital_that_is_emptied_in_ωB97M-V": {"percent_on": {"Ru 4d": 77, "O 2p": 11, "C 2p": 7}, "rms_radius_Å": 1.5, "without_that_electron_it_is_a": "doublet"}, "notes": ["RuH2(CO)4⁺ has 1 new H–H contact at a bonding distance (0.80 Å).", "A spectrum is unlikely to show the adiabatic value, since that form is so unlike the neutral, and a barrier may lie between them.", "In the search's def2-SVP, the lowest form with the neutral's bonds is a doublet 1.0 eV higher, which may not be a minimum."]}, "attachment": {"adiabatic_electron_affinity": {"eV": {"ωB97M-V": 0.19, "PBE0-D3(BJ)": 0.42, "r²SCAN-D4": 0.61, "B2GP-PLYP-D3(BJ)": 0.34}, "agreement": "They agree on its sign, and span 0.42 eV (221% of ωB97M-V's).", "of_which_eV": {"zero-point": 0.09, "spin–orbit": 0.0}}, "anion's_vertical_detachment_energy": {"eV": {"ωB97M-V": 1.32, "PBE0-D3(BJ)": 1.6, "r²SCAN-D4": 1.69, "B2GP-PLYP-D3(BJ)": 1.45}, "agreement": "They agree on its sign, and span 0.37 eV (28% of ωB97M-V's).", "of_which_eV": {"spin–orbit": 0.0}}, "the_extra_electron's_orbital_in_the_relaxed_anion_in_ωB97M-V": {"percent_on": {"C 2p": 47, "O 2p": 24, "Ru 4d": 13, "C 2s": 9, "beyond the free atoms' filled and partly filled shells": 5}, "rms_radius_Å": 1.9, "without_that_electron_it_is_a": "singlet"}, "notes": ["At the neutral's structure, RuH2(CO)4⁻ isn't bound in these calculations, so no vertical affinity is given."]}, "breaking": {"a_threshold_is": "The least energy that an electron has to bring, for two parts at rest in their lowest forms. An ion can appear later than that, since no barrier or rate of breaking is calculated, and attachment happens only at the molecule's resonances, which aren't calculated either. A negative threshold means that the step gives out energy. To break a bond into neutrals or an ion pair, an electron usually has to excite the molecule first, which can take several eV more than the energy given. Only the breaks that are listed were calculated, and another, such as one within a ligand or the loss of H2 or HX, may need less.", "breaks": [{"parts": [{"species": "RuH(CO)4", "name": "tetracarbonylhydridoruthenium", "spins": {"RuH(CO)4": "doublet", "RuH(CO)4⁺": "singlet", "RuH(CO)4⁻": "singlet"}, "in_ωB97M-V_eV": {"adiabatic ionisation energy": 6.77, "adiabatic electron affinity": 2.41}}, {"species": "H", "name": "hydrogen atom", "spins": {"H": "doublet", "H⁺": "singlet", "H⁻": "singlet"}, "in_ωB97M-V_eV": {"adiabatic ionisation energy": 13.45, "adiabatic electron affinity": 0.76}}], "thresholds": [{"bond dissociation energy at 0 K": "RuH2(CO)4 → RuH(CO)4 + H", "eV": {"ωB97M-V": 3.12, "PBE0-D3(BJ)": 2.93, "r²SCAN-D4": 2.96, "B2GP-PLYP-D3(BJ)": 2.99}, "agreement": "They agree on its sign, and span 0.19 eV (6% of ωB97M-V's).", "of_which_eV": {"zero-point": -0.24, "spin–orbit": 0.0}}, {"dissociative ionisation": "e⁻ + RuH2(CO)4 → RuH(CO)4⁺ + H + 2 e⁻", "eV": {"ωB97M-V": 9.89, "PBE0-D3(BJ)": 9.94, "r²SCAN-D4": 10.16, "B2GP-PLYP-D3(BJ)": 10.01}, "agreement": "They agree on its sign, and span 0.27 eV (3% of ωB97M-V's).", "of_which_eV": {"zero-point": -0.18, "spin–orbit": 0.0}, "dissociation_energy_of_RuH2(CO)4⁺_into_these_in_ωB97M-V_eV": 1.89}, {"dissociative ionisation": "e⁻ + RuH2(CO)4 → RuH(CO)4 + H⁺ + 2 e⁻", "eV": {"ωB97M-V": 16.58, "PBE0-D3(BJ)": 16.57, "r²SCAN-D4": 16.57, "B2GP-PLYP-D3(BJ)": 16.57}, "agreement": "They agree on its sign, and span 0.01 eV (0% of ωB97M-V's).", "of_which_eV": {"zero-point": -0.24, "spin–orbit": 0.0}, "dissociation_energy_of_RuH2(CO)4⁺_into_these_in_ωB97M-V_eV": 8.57}, {"dissociative attachment": "e⁻ + RuH2(CO)4 → RuH(CO)4⁻ + H", "eV": {"ωB97M-V": 0.72, "PBE0-D3(BJ)": 0.35, "r²SCAN-D4": 0.25, "B2GP-PLYP-D3(BJ)": 0.14}, "agreement": "They agree on its sign, and span 0.58 eV (81% of ωB97M-V's).", "of_which_eV": {"zero-point": -0.26, "spin–orbit": 0.0}, "dissociation_energy_of_RuH2(CO)4⁻_into_these_in_ωB97M-V_eV": 0.91}, {"dissociative attachment": "e⁻ + RuH2(CO)4 → RuH(CO)4 + H⁻", "eV": {"ωB97M-V": 2.36, "PBE0-D3(BJ)": 2.34, "r²SCAN-D4": 2.28, "B2GP-PLYP-D3(BJ)": 2.49}, "agreement": "They agree on its sign, and span 0.21 eV (9% of ωB97M-V's).", "of_which_eV": {"zero-point": -0.24, "spin–orbit": 0.0}, "dissociation_energy_of_RuH2(CO)4⁻_into_these_in_ωB97M-V_eV": 2.55}, {"ion pair": "e⁻ + RuH2(CO)4 → RuH(CO)4⁺ + H⁻ + e⁻", "eV": {"ωB97M-V": 9.13, "PBE0-D3(BJ)": 9.36, "r²SCAN-D4": 9.48, "B2GP-PLYP-D3(BJ)": 9.5}, "agreement": "They agree on its sign, and span 0.37 eV (4% of ωB97M-V's).", "of_which_eV": {"zero-point": -0.18, "spin–orbit": 0.0}}]}, {"parts": [{"species": "RuH2(CO)3", "name": "tricarbonyldihydridoruthenium", "spins": {"RuH2(CO)3": "singlet", "RuH2(CO)3⁺": "doublet", "RuH2(CO)3⁻": "doublet"}, "in_ωB97M-V_eV": {"adiabatic ionisation energy, to RuH2(CO)3⁺ (rearranged)": 7.67, "adiabatic electron affinity": 1.54}, "notes": ["RuH2(CO)3⁺ has 1 new H–H contact at a bonding distance (0.80 Å).", "In the search's def2-SVP, the lowest form with the neutral's bonds is a doublet 1.4 eV higher, which may not be a minimum."]}, {"species": "CO", "name": "carbon monoxide", "spins": {"CO": "singlet", "CO⁺": "doublet"}, "in_ωB97M-V_eV": {"adiabatic ionisation energy": 14.21}, "notes": ["No form of CO⁻ was found that holds its electron and lies less than 1 eV above CO, in ωB97X-D3(BJ) and without zero-point energy."]}], "thresholds": [{"bond dissociation energy at 0 K": "RuH2(CO)4 → RuH2(CO)3 + CO", "eV": {"ωB97M-V": 1.51, "PBE0-D3(BJ)": 1.66, "r²SCAN-D4": 1.71, "B2GP-PLYP-D3(BJ)": 1.67}, "agreement": "They agree on its sign, and span 0.20 eV (13% of ωB97M-V's).", "of_which_eV": {"zero-point": -0.1, "spin–orbit": 0.0}}, {"dissociative ionisation": "e⁻ + RuH2(CO)4 → RuH2(CO)3⁺ (rearranged) + CO + 2 e⁻", "eV": {"ωB97M-V": 9.17, "PBE0-D3(BJ)": 9.49, "r²SCAN-D4": 9.78, "B2GP-PLYP-D3(BJ)": 9.65}, "agreement": "They agree on its sign, and span 0.61 eV (7% of ωB97M-V's).", "of_which_eV": {"zero-point": -0.09, "spin–orbit": 0.0}, "dissociation_energy_of_RuH2(CO)4⁺_into_these_in_ωB97M-V_eV": 1.17}, {"dissociative ionisation": "e⁻ + RuH2(CO)4 → RuH2(CO)3 + CO⁺ + 2 e⁻", "eV": {"ωB97M-V": 15.72, "PBE0-D3(BJ)": 15.64, "r²SCAN-D4": 15.55, "B2GP-PLYP-D3(BJ)": 15.7}, "agreement": "They agree on its sign, and span 0.17 eV (1% of ωB97M-V's).", "of_which_eV": {"zero-point": -0.09, "spin–orbit": 0.0}, "dissociation_energy_of_RuH2(CO)4⁺_into_these_in_ωB97M-V_eV": 7.72}, {"dissociative attachment": "e⁻ + RuH2(CO)4 → RuH2(CO)3⁻ + CO", "eV": {"ωB97M-V": -0.03, "PBE0-D3(BJ)": -0.08, "r²SCAN-D4": -0.17, "B2GP-PLYP-D3(BJ)": -0.09}, "agreement": "They leave its sign open, as one is within 0.05 eV of zero, and span 0.14 eV.", "of_which_eV": {"zero-point": -0.16, "spin–orbit": 0.0}, "dissociation_energy_of_RuH2(CO)4⁻_into_these_in_ωB97M-V_eV": 0.16}, {"ion pair": "e⁻ + RuH2(CO)4 → RuH2(CO)3⁻ + CO⁺ + e⁻", "eV": {"ωB97M-V": 14.18, "PBE0-D3(BJ)": 13.9, "r²SCAN-D4": 13.66, "B2GP-PLYP-D3(BJ)": 13.93}, "agreement": "They agree on its sign, and span 0.52 eV (4% of ωB97M-V's).", "of_which_eV": {"zero-point": -0.15, "spin–orbit": 0.0}}]}], "notes": ["In ωB97M-V the lowest dissociative ionisation here is e⁻ + RuH2(CO)4 → RuH2(CO)3⁺ (rearranged) + CO + 2 e⁻, at 9.17 eV. It's the lowest in the other methods too.", "Of the thresholds given, the lowest whose ion keeps its own bonds is e⁻ + RuH2(CO)4 → RuH(CO)4⁺ + H + 2 e⁻, at 9.89 eV.", "In ωB97M-V the lowest dissociative attachment here is e⁻ + RuH2(CO)4 → RuH2(CO)3⁻ + CO, at -0.03 eV. It's the lowest in the other methods too."]}, "structures": [{"species": "RuH2(CO)4", "spin": "singlet", "in_ωB97X-D3(BJ)": {"parts": [{"part": "Ru", "count": 1, "Hirshfeld_charge_e": 0.19}, {"part": "H", "count": 2, "distances_Å": {"Ru–H": 1.628}, "Hirshfeld_charge_e": -0.08}, {"part": "CO", "count": 2, "distances_Å": {"Ru–C": 1.938}, "Hirshfeld_charge_e": 0.0}, {"part": "CO", "count": 2, "distances_Å": {"Ru–C": 1.972}, "Hirshfeld_charge_e": -0.02}], "angles_degrees": {"C–Ru–C": [97, 100, 159], "C–Ru–H": [82, 89, 171, 172], "H–Ru–H": [83]}, "zero_point_energy_eV": 1.348, "atoms_Å": "Ru 0.000 0.000 0.000; H -0.355 0.761 -1.395; H -0.194 1.490 0.628; C -1.930 -0.032 0.165; O -3.058 0.037 0.230; C 1.772 0.684 -0.385; O 2.766 1.163 -0.635; C 0.170 -1.681 -1.018; O 0.254 -2.620 -1.647; C 0.399 -0.660 1.815; O 0.623 -0.989 2.876"}}, {"species": "RuH2(CO)4⁺", "spin": "doublet", "⟨S²⟩_in_ωB97M-V": 0.75, "starts_relaxed": {"by the learned potential": 25, "by DFT": 4}, "in_ωB97X-D3(BJ)": {"parts": [{"part": "Ru", "count": 1, "Hirshfeld_charge_e": 0.34, "Hirshfeld_spin": 0.79}, {"part": "H", "count": 2, "distances_Å": {"Ru–H": 1.891}, "Hirshfeld_charge_e": 0.06, "Hirshfeld_spin": 0.03}, {"part": "CO", "count": 4, "distances_Å": {"Ru–C": 1.996}, "Hirshfeld_charge_e": 0.14, "Hirshfeld_spin": 0.03}], "angles_degrees": {"C–Ru–C": [90, 169, 174], "C–Ru–H": [83, 93, 108], "H–Ru–H": [24]}, "zero_point_energy_eV": 1.322, "atoms_Å": "Ru 0.000 0.000 0.000; H -0.408 1.599 -0.923; H -0.346 1.852 -0.165; C -1.922 -0.443 0.310; O -3.000 -0.696 0.487; C 1.968 0.233 -0.243; O 3.075 0.358 -0.378; C -0.120 -0.807 -1.825; O -0.186 -1.276 -2.842; C 0.197 0.447 1.939; O 0.309 0.685 3.029"}}, {"species": "RuH2(CO)4⁻", "spin": "doublet", "⟨S²⟩_in_ωB97M-V": 0.76, "starts_relaxed": {"by the learned potential": 21, "by DFT": 3}, "in_ωB97X-D3(BJ)": {"parts": [{"part": "Ru", "count": 1, "Hirshfeld_charge_e": 0.12, "Hirshfeld_spin": 0.2}, {"part": "H", "count": 1, "distances_Å": {"Ru–H": 1.651}, "Hirshfeld_charge_e": -0.13, "Hirshfeld_spin": 0.01}, {"part": "H", "count": 1, "distances_Å": {"Ru–H": 1.635}, "Hirshfeld_charge_e": -0.12, "Hirshfeld_spin": 0.0}, {"part": "CO", "count": 1, "distances_Å": {"Ru–C": 2.159}, "Hirshfeld_charge_e": -0.4, "Hirshfeld_spin": 0.67}, {"part": "CO", "count": 1, "distances_Å": {"Ru–C": 1.899}, "Hirshfeld_charge_e": -0.18, "Hirshfeld_spin": 0.05}, {"part": "CO", "count": 1, "distances_Å": {"Ru–C": 1.944}, "Hirshfeld_charge_e": -0.15, "Hirshfeld_spin": 0.04}, {"part": "CO", "count": 1, "distances_Å": {"Ru–C": 1.922}, "Hirshfeld_charge_e": -0.16, "Hirshfeld_spin": 0.04}], "angles_degrees": {"C–Ru–C": [89, 92, 98, 100, 103, 165], "C–Ru–H": [82, 83, 85, 87, 89, 165, 169], "H–Ru–H": [80]}, "zero_point_energy_eV": 1.259, "atoms_Å": "Ru 0.000 0.000 0.000; H -0.486 0.769 -1.378; H -0.339 1.475 0.618; C -2.126 -0.304 0.220; O -2.965 0.355 0.725; C 1.724 0.720 -0.341; O 2.721 1.259 -0.529; C 0.182 -1.641 -1.027; O 0.304 -2.575 -1.680; C 0.252 -0.583 1.814; O 0.383 -0.871 2.918"}}], "notes_on_the_results": {"doubts": ["ωB97M-V lies 0.36 eV outside the other functionals' range for e⁻ + RuH2(CO)4 → RuH(CO)4⁻ + H (and over 0.3 eV for 1 more threshold), so the main value is unsure. In smaller compounds of transition metals where it did so, CCSD(T) usually lay towards the others."]}, "run_times": ["ωB97X-D3(BJ) relaxations of a neutral species, with its vibrations, and its single points in four functionals and with spin–orbit coupling, and its ions at that structure, its Hartree–Fock orbitals and its dipole in small fields, in PySCF, 3 runs (9 to 11 atoms): 635 to 1,689 s each on 8 vCPUs (AMD EPYC).", "search over the ions' shapes, conformers and spins, with the learned potential OrbMol-v2, 3 runs (9 to 11 atoms): 44 to 69 s each on 4 vCPUs (AMD EPYC, Intel Xeon).", "ωB97X-D3(BJ) relaxations of a cation, with its vibrations, and its single points in four functionals and with spin–orbit coupling, in PySCF, 3 runs (9 to 11 atoms): 894 to 2,132 s each on 8 vCPUs (AMD EPYC).", "ωB97X-D3(BJ) relaxations of an anion, with its vibrations, and its single points in four functionals and with spin–orbit coupling, in PySCF, 3 runs (9 to 11 atoms): 1,488 to 2,812 s each on 8 vCPUs (AMD EPYC).", "ωB97X-D3(BJ) relaxations of a neutral species, with its vibrations, and its single points in four functionals and with spin–orbit coupling, and its ions at that structure, its Hartree–Fock orbitals and its dipole in small fields, in PySCF, 2 runs (1 to 2 atoms): 6 to 21 s each on 4 vCPUs (AMD EPYC).", "ωB97X-D3(BJ) relaxations of a cation, with its vibrations, and its single points in four functionals and with spin–orbit coupling, in PySCF, 2 runs (1 to 2 atoms): 4 to 26 s each on 4 vCPUs (AMD EPYC).", "ωB97X-D3(BJ) relaxations of an anion, with its vibrations, and its single points in four functionals and with spin–orbit coupling, in PySCF (1 atoms): 4 s on 4 vCPUs (AMD EPYC).", "ωB97X-D3(BJ) relaxations of an anion, in PySCF (2 atoms): 14 s on 4 vCPUs (AMD EPYC)."]}